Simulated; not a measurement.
{"formula": "KInBr3", "space_group": "P-3", "property": "band gap under pressure", "method": {"name": "r²SCAN+rVV10, from cells of slightly less and more volume with the shape and atoms relaxed, at 0 K", "program": "dft", "known_error": "In our tests of r²SCAN on nine mostly stiff crystals without moments, the gap's dE/d ln V was on average 1.0 eV from the measured one and its dE/dP 7 meV per GPa, though a soft crystal's error per GPa can be many times that."}, "notes": ["The remaining notes are on the crystal's structure and ground state.", "The gap of a halide in r²SCAN+rVV10 is typically 25 to 35% too narrow, by our tests."], "caution": "Some of these results are doubtful; see the notes after them.", "values": {"gap_slope_with_pressure_meV_per_GPa": -11.8, "gap_slope_with_log_volume_eV": 0.2, "least_direct_gap_slope_with_log_volume_eV": 0.25, "hydrostatic_bulk_modulus_GPa": 17.0}, "structure": {"cell": {"a": 8.469, "c": 10.733}, "sites": [["K", "2c", 0, 0, 0.2379], ["K", "2d", "1/3", "2/3", 0.3714], ["In", "2d", "1/3", "2/3", 0.7428], ["In", "2d", "1/3", "2/3", 0.997], ["Br", "6g", 0.086, 0.3898, 0.1243], ["Br", "6g", 0.0956, 0.3811, 0.6193]], "relaxed_in": "r²SCAN+rVV10", "starting_structure": "a calculated one from the Materials Project"}, "ground_state": {"method": "r²SCAN+rVV10", "program": "dft", "energy_above_hull_meV_per_atom": 0, "band_gap_eV": 2.8, "magnetic_order": "none"}, "notes_on_the_results": {"notes": ["With 2% less and more volume (steps of 0.02 in ln V), and the shape and atoms relaxed, the pressure changes by +0.36 and −0.32 GPa, which is a bulk modulus of 17.0 GPa. Each 1% of volume changes a by 0.35% and c by 0.30%.", "The r²SCAN+rVV10 gap changes by −3 meV when squeezed and by +5 meV when stretched, so dE/d ln V is 0.20 eV and dE/dP is −11.8 meV per GPa.", "The least direct gap changes by −4 meV when squeezed and by +6 meV when stretched, so its dE/d ln V is 0.25 eV and its dE/dP is −14.8 meV per GPa.", "A slope of under 1 eV in the volume is within the method's error, so even its sign is unsure."]}, "run_times": {"this_property": ["r²SCAN+rVV10 relaxation in a fixed cell, 5 runs (20 atoms, 72 k-points): from 12 s (1 step) to 28 s (4 steps) on 16 vCPUs (AMD EPYC), summing to 1.8 min.", "r²SCAN+rVV10 single point with band energies, 3 runs (20 atoms, 18 k-points, bands at 16 k-points): 8 to 11 s each on 16 vCPUs (AMD EPYC), summing to 28 s.", "Together these used 35 vCPU-minutes."]}}